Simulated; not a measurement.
{"formula": "LiGaS2", "space_group": "Pna2_1", "property": "Bader charges", "method": {"name": "r²SCAN, with Bader's analysis of the density", "program": "our DFT code", "known_error": "In our tests on over 100 crystals, our DFT code's and VASP's mean charges of an element differed by 0.01 e in the median, and by about 0.3 e at most, in perchlorates, where our DFT code's match a calculation with all the electrons."}, "notes": ["A Bader charge is not an oxidation state: in a salt it's usually smaller, and in an alloy it also counts how the atoms share the space.", "Our own script averages the atoms' charges, and gives any maximum of the density on a bond between two like atoms of a non-metal or metalloid to those atoms.", "The remaining notes are on the crystal's structure and ground state.", "The gap in r²SCAN is typically 20 to 30% too narrow, by our tests."], "structure": {"cell": {"a": 6.532, "b": 7.87, "c": 6.244}, "sites": [["Li", "4a", 0.0854, 0.1224, 0], ["Ga", "4a", 0.0734, 0.626, 0.0037], ["S", "4a", 0.0663, 0.6163, 0.3699], ["S", "4a", 0.0944, 0.1363, 0.3892]], "relaxed_in": "r²SCAN", "starting_structure": "a measured one from the Crystallography Open Database"}, "values": {"mean_charges_e": {"Li": 0.89, "Ga": 1.34, "S": -1.12}, "mean_basin_volumes_Å3": {"Li": 3.6, "Ga": 12.5, "S": 32.1}}, "ground_state": {"method": "r²SCAN", "program": "our DFT code", "energy_above_hull_meV_per_atom": 0, "magnetic_order": "none"}, "run_times": {"this_property": ["Our DFT code, r²SCAN single point with Bader charges (16 atoms, 120 k-points): 24 s on 4 vCPUs (AMD EPYC)."]}}